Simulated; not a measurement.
{"subject": "a clean grain boundary", "material": "Rh (fcc)", "boundary": "Σ11 (332)[1-10] symmetric tilt boundary", "method": "Plane-wave PAW DFT in our DFT code, at 0 K, without vibrations or spin–orbit coupling. The cell is a periodic bicrystal of 60 atoms, with two equivalent boundaries about 12 Å apart. r²SCAN relaxed its atoms (to 0.01 eV/Å, from a shaken start in place of the program's test for saddles) and its third vector, with the other two held at r²SCAN's bulk lattice. The boundary's energy is the bicrystal's excess over the perfect crystal, on the same k-points in the plane. The work of separation is the energy to part one boundary into two faces in the same repeat, so it has no plastic work and no larger reconstruction. The faces are as the cut leaves them, and may keep part of the boundary. r²SCAN relaxed the faces on a coarser mesh, and their energy is on the bicrystal's. The values in PBEsol and RPBE are single points on r²SCAN's structures, scaled evenly to each method's own bulk volume. The bicrystal's mesh has 96 k-points, a Gaussian smearing of 0.15 eV is extrapolated to none, and the smooth cutoff's middle is 450 eV in r²SCAN, 450 eV in PBEsol and 450 eV in RPBE. The search for lower electronic states was on for these energies.", "search": "Potentials only proposed the structures. 1,268 trials, many with annealing, varied the grains' slide and the boundary's number of atoms, in repeats of up to 2 coincidence cells. Most ran on the learned potential NEP89, and the learned potential PET-MAD ranked the best. The first two searches, which were independent, ended on the same energy. r²SCAN relaxed 2 candidates, and this is the lowest that ended soundly, or the simplest within 0.003 J/m² plus 0.7% of it. The cut is the weakest that the potential found among 45 flat and wavy ones.", "lab_check": "This sort missed its lab check, of clean boundaries in metals. The median of three of our higher-energy boundaries stood for a polycrystal. The energies were measured hot, and ours are at 0 K. Works of separation are unchecked.", "our_tests": "These are of samples from all our crystals. Of 62 boundaries searched again, about three times as long and from other seeds, 4 fell by 3 to 5% in energy and no other by over 1%. In 30, grains 1.7 times as thick changed the energy by 1.3% on average (at most 6.5%), and the excess volume by 0.03 Å (10% of its mean). Relaxing 13 again, with no symmetry and the program's own tolerances and test for saddles, left 12 within 0.5%, while one grain of the other transformed. On six, VASP's r²SCAN was within 3% of our DFT code's in the work of separation, and in the energy within 4%, or 0.003 J/m² for a twin of 0.02.", "geometry": {"relation": "The upper grain is the lower one turned by 180° about the boundary's normal.", "disorientation_deg": 50.5, "lower_grain's_directions": {"x": "[1-10]", "y": "[11-3]"}, "r²SCAN_lattice_constants_A": [3.801, 3.801, 3.801], "in_series": ["symmetric tilt about [1-10], at 129.5° (the tilt angle, which is 0° on (001))", "the misorientation of the (113) twin, on other planes through [1-10], at 90.0° (the plane's inclination to (113))"]}, "boundary_energy_J_m2": {"r²SCAN": 1.194, "PBEsol": 1.312, "RPBE": 1.068}, "work_of_separation_J_m2": {"r²SCAN": 3.72, "PBEsol": 4.02, "RPBE": 2.9}, "agreement": "The methods agree on the sign of the boundary's energy, and span 20% of r²SCAN's value. The methods agree on the sign of the work of separation, and span 30% of r²SCAN's value.", "r²SCAN_form": {"about": "A bond joins atoms within 3.24 Å. An atom is disturbed if its nearest shells, of twelve or more atoms, lie, as a root mean square, over a tenth of the shortest bond from their places in either grain. A hole's radius is the distance from its middle to the nearest nucleus. Counts are for one boundary.", "excess_volume_A3_per_A2": 0.24, "repeat_in_coincidence_cells": 1, "repeat's_area_A2": 33.9, "the_boundary's_plane_is": "a glide plane", "disturbed_atoms_per_nm2": 35.4, "net_bonds_missing_per_nm2": 17.7, "bonds_cut_in_separation_per_nm2": 35.4, "shortest_distances_A": {"bicrystal": {"Rh–Rh": 2.46}, "bulk": {"Rh–Rh": 2.69}}, "roomiest_hole's_radius_A": {"bicrystal": 2.16, "bulk": 1.9}}, "r²SCAN_sites": {"about": "The 6 most disturbed of the boundary's unlike sites, and then the bulk's.", "columns": ["element", "height_over_the_boundary_A", "in_each_repeat", "bonds", "shortest_bond_A", "mean_bond_A", "voronoi_volume_A3", "bader_charge_e"], "rows": [["Rh", 1.75, 2, 11, 2.65, 2.74, 15.3, 0.0], ["Rh", 1.59, 2, 12, 2.59, 2.69, 13.7, -0.03], ["Rh", 0.52, 2, 10, 2.46, 2.61, 13.8, -0.01], ["Rh", 1.14, 2, 10, 2.46, 2.68, 15.0, 0.0], ["Rh", 2.43, 2, 11, 2.6, 2.66, 14.1, -0.02], ["Rh", 0.6, 2, 12, 2.62, 2.72, 14.3, 0.0], ["Rh", "bulk", null, 12, 2.69, 2.69, 13.7, 0.0]]}, "r²SCAN_other_forms": [{"repeat_in_coincidence_cells": 1, "boundary_energy_J_m2": 1.442, "excess_volume_A3_per_A2": 0.25}], "r²SCAN_structure": {"about": "The relaxed bicrystal, in Cartesian Å. One boundary lies at z = 12.40, and the other at about 0.", "cell": [[2.687, 0.0, 0.0], [0.0, 12.605, 0.0], [0.0, 0.0, 24.795]], "atoms": ["Rh 0.67 7.69 0.52", "Rh 2.02 10.00 0.60", "Rh 0.67 12.18 1.14", "Rh 2.02 2.03 1.59", "Rh 0.67 4.37 1.75", "Rh 2.02 6.55 2.43", "Rh 0.67 8.90 2.77", "Rh 2.02 11.17 3.17", "Rh 0.67 0.85 3.55", "Rh 2.02 3.19 3.92", "Rh 0.67 5.42 4.43", "Rh 2.02 7.74 4.79", "Rh 0.67 10.03 5.21", "Rh 2.02 12.33 5.58", "Rh 0.67 2.03 5.94", "Rh 2.02 4.27 6.46", "Rh 0.67 6.58 6.81", "Rh 2.02 8.87 7.19", "Rh 0.67 11.17 7.61", "Rh 2.02 0.89 7.97", "Rh 0.67 3.11 8.48", "Rh 2.02 5.45 8.85", "Rh 0.67 7.74 9.23", "Rh 2.02 10.01 9.62", "Rh 0.67 12.36 9.97", "Rh 2.02 1.94 10.65", "Rh 0.67 4.27 10.81", "Rh 2.02 6.73 11.26", "Rh 0.67 8.91 11.80", "Rh 2.02 11.22 11.87", "Rh 2.02 4.91 12.92", "Rh 0.67 2.61 13.00", "Rh 2.02 0.43 13.54", "Rh 0.67 10.57 13.99", "Rh 2.02 8.24 14.15", "Rh 0.67 6.06 14.83", "Rh 2.02 3.70 15.17", "Rh 0.67 1.44 15.57", "Rh 2.02 11.76 15.95", "Rh 0.67 9.41 16.32", "Rh 2.02 7.19 16.82", "Rh 0.67 4.87 17.19", "Rh 2.02 2.57 17.60", "Rh 0.67 0.28 17.98", "Rh 2.02 10.57 18.34", "Rh 0.67 8.33 18.86", "Rh 2.02 6.03 19.21", "Rh 0.67 3.73 19.59", "Rh 2.02 1.43 20.01", "Rh 0.67 11.72 20.37", "Rh 2.02 9.50 20.87", "Rh 0.67 7.15 21.24", "Rh 2.02 4.86 21.62", "Rh 0.67 2.60 22.02", "Rh 2.02 0.24 22.36", "Rh 0.67 10.67 23.04", "Rh 2.02 8.34 23.20", "Rh 0.67 5.88 23.66", "Rh 2.02 3.70 24.20", "Rh 0.67 1.39 24.27"]}, "notes_on_the_results": {"doubts": ["In r²SCAN the cleaved cell is spin-polarised."]}, "run_times": ["search for the boundary's low forms, on the learned potential NEP89 (in LAMMPS) and the learned potential PET-MAD, 2 runs: 352 to 362 s each on 16 vCPUs (AMD EPYC).", "r²SCAN relaxation of the bulk, in our DFT code (1 atoms): 15 s on 16 vCPUs (AMD EPYC).", "r²SCAN relaxation of one form of the boundary, with single points of it and of the perfect crystal, in our DFT code, 2 runs (60 to 62 atoms): 140 to 146 s each on 16 vCPUs (AMD EPYC).", "r²SCAN single points of the bicrystal and the perfect crystal, in our DFT code, 2 runs (31 to 62 atoms): 501 to 798 s each on 16 vCPUs (AMD EPYC).", "search for the weakest cut, on the learned potential PET-MAD (60 atoms): 83 s on 16 vCPUs (AMD EPYC).", "r²SCAN relaxation and single point of the cleaved cell, in our DFT code (60 atoms): 3,344 s on 16 vCPUs (AMD EPYC).", "PBEsol relaxation of the bulk, in our DFT code (1 atoms): 12 s on 16 vCPUs (AMD EPYC).", "PBEsol single points of the bicrystal and the perfect crystal, in our DFT code (31 atoms): 413 s on 16 vCPUs (AMD EPYC).", "PBEsol single point of the cleaved cell, in our DFT code (60 atoms): 329 s on 16 vCPUs (AMD EPYC).", "RPBE relaxation of the bulk, in our DFT code (1 atoms): 13 s on 16 vCPUs (AMD EPYC).", "RPBE single points of the bicrystal and the perfect crystal, in our DFT code (31 atoms): 406 s on 16 vCPUs (AMD EPYC).", "RPBE single point of the cleaved cell, in our DFT code (60 atoms): 494 s on 16 vCPUs (AMD EPYC)."]}